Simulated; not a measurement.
{"material": "amorphous Ta₇₅Ti₂₅ oxide", "family": "optical oxide films and glasses", "design": {"base": "Ta", "second": "Ti", "second_percent": 25, "third": null, "third_percent": 0, "fourth": null, "fourth_percent": 0}, "nominal_atomic_percent": {"O": 70.37, "Ta": 22.22, "Ti": 7.41}, "method": "One cell of this glass, which learned potentials quenched from the melt and DFT then relaxed. One cell's values scatter about the glass's. Springs kept the hot anions from pairing. So fast a quench leaves more disorder than a real glass has, and the composition may really crystallise or unmix. VASP then calculated the cells in r²SCAN+rVV10 at one k-point, without spin. A cell counts as relaxed if no force is over 0.15 eV/Å. A learned potential proposes how the ions follow a strain or a field, and directions in which it slides are pinned. That can leave one cell's modulus a fifth too high. The moduli are Voigt's averages, an upper bound. Neighbours are counted within 1.32 times the cation's usual distance to its three nearest anions, and their means are over the cations. The mean bond length averages each kind of bond's median. The formation energy is from the elements' crystals and molecules, whose runs had their own cutoff and k-meshes, with no correction. The electrons' responses are plain r²SCAN's. The spectrum is of independent electrons on a finer mesh, with the empty bands raised by HSE06's shift. Tauc's line is fitted where α is 30,000 to 200,000 per cm, and no gap is given where it ends well below the cells' lowest transitions. The index is at 633 nm, from ε∞ in a finite field, with that spectrum's dispersion.", "check_against_measurements": {"summary": "Against measurements on dense films and bulk glasses of oxides and oxynitrides, this method's mean error, and its root-mean-square error in a change, were: density 1% low and 5% (45 cases); Young's modulus 18% low and 21% (29 cases); index 1% high and 3% (34 cases); dielectric constant κ 3% low and 37% (76 cases); Tauc gap 13% low and 23% (31 cases, and 1 with no value). Over amorphous materials of all sorts, they were 1% high and 2% for 50 bond lengths, and 1% high and 13% for 53 coordination numbers. No formation energy or thermal conductivity was compared.", "properties": {"density": {"bar": "met", "least_change_taken_as_resolved": "12%"}, "Young's modulus": {"bar": "missed, with an error in a change of 21% (23% among films), against a bar of 11% and 64% for predicting no change", "least_change_taken_as_resolved": "26%"}, "refractive index": {"bar": "missed, with an error in a change of 4.1% among films, against a bar of 3.5% and 19% for predicting no change", "least_change_taken_as_resolved": "7%"}, "dielectric constant κ": {"bar": "missed, with an error in a change of 37% (45% among films), against a bar of 15% and 90% for predicting no change", "least_change_taken_as_resolved": "57%"}, "Tauc gap": {"bar": "missed, with an error in a change of 23%, against a bar of 9% and 39% for predicting no change", "least_change_taken_as_resolved": "26%"}, "mean bond length": {"bar": "missed, with an error in a change of 2.7% among films, against a bar of 2% and 22% for predicting no change", "least_change_taken_as_resolved": "4%"}, "mean coordination number": {"bar": "missed, with an error in a change of 13% (15% among films), against a bar of 10% and 69% for predicting no change", "least_change_taken_as_resolved": "17%"}}}, "atoms_in_the_cell": {"O": 69, "Ta": 22, "Ti": 7}, "density_g_per_cm3": 6.998, "youngs_modulus_gpa": 95.502, "mean_coordination": 5.517, "mean_bond_length_angstrom": 1.94, "formation_energy_ev_per_atom": -3.074, "bulk_modulus_gpa": 72.829, "shear_modulus_gpa": 37.263, "failures": [], "structure_from_the_learned_potential": {"cubic_cell_side_angstrom": 10.938, "positions_angstrom": {"O": [[6.06, 0.857, 1.503], [4.516, 5.72, 8.829], [5.489, 8.458, 8.594], [7.846, 9.698, 1.883], [0.054, 3.185, 9.987], [1.075, 5.334, 6.18], [9.633, 10.012, 6.623], [7.639, 2.487, 7.017], [6.243, 4.289, 5.495], [3.105, 7.684, 7.542], [4.877, 2.763, 7.471], [0.712, 9.862, 4.068], [1.103, 10.12, 1.347], [9.804, 3.516, 2.585], [6.392, 6.234, 6.808], [3.654, 7.199, 0.913], [1.739, 2.439, 8.156], [9.11, 9.13, 4.05], [2.506, 8.864, 10.172], [4.008, 5.424, 5.744], [1.213, 6.317, 9.048], [10.194, 1.305, 7.447], [7.325, 7.525, 4.576], [2.0, 7.78, 5.141], [2.48, 4.184, 10.011], [6.376, 5.444, 3.161], [0.613, 5.387, 1.056], [8.758, 10.319, 9.211], [7.719, 7.627, 10.282], [3.417, 10.138, 4.975], [5.23, 8.291, 5.844], [9.659, 5.648, 10.016], [3.987, 4.52, 1.363], [3.335, 1.001, 9.748], [6.249, 7.813, 2.086], [7.809, 8.396, 7.663], [7.028, 2.786, 3.072], [5.908, 9.478, 10.849], [9.144, 4.813, 7.095], [4.336, 6.758, 3.674], [7.176, 10.51, 6.096], [5.779, 10.584, 3.722], [9.955, 8.289, 1.822], [2.286, 4.791, 3.459], [7.927, 4.444, 0.857], [2.648, 3.027, 5.728], [5.836, 5.74, 0.199], [0.555, 0.457, 9.741], [1.965, 2.535, 0.886], [3.978, 9.656, 1.93], [9.05, 1.353, 4.747], [1.228, 9.534, 7.393], [9.754, 7.146, 6.078], [7.188, 4.745, 8.928], [10.806, 8.669, 9.225], [1.297, 0.613, 5.829], [1.491, 7.685, 2.231], [0.12, 6.113, 3.974], [4.472, 3.382, 3.71], [8.688, 4.889, 4.521], [6.38, 0.25, 9.084], [5.232, 1.529, 5.181], [1.279, 2.232, 3.408], [4.538, 0.043, 7.254], [8.852, 6.289, 2.303], [5.118, 2.927, 9.973], [3.764, 1.506, 2.47], [10.002, 0.758, 2.457], [10.695, 3.238, 5.346]], "Ta": [[4.893, 1.258, 8.711], [7.1, 9.205, 9.327], [5.193, 10.186, 5.628], [8.11, 8.017, 2.766], [2.534, 8.832, 1.155], [7.777, 5.693, 10.395], [5.482, 1.638, 3.219], [8.069, 4.338, 2.799], [2.71, 3.142, 2.563], [1.639, 1.985, 10.024], [10.473, 10.369, 8.477], [5.935, 9.952, 1.674], [4.332, 4.534, 10.279], [10.613, 9.976, 2.594], [8.572, 8.503, 5.975], [4.495, 3.329, 5.707], [1.03, 2.26, 6.43], [0.48, 4.977, 10.2], [4.887, 6.252, 1.904], [1.683, 8.1, 8.689], [8.547, 0.959, 6.414], [5.765, 6.199, 4.926]], "Ti": [[7.456, 4.383, 7.117], [1.815, 9.561, 5.503], [10.198, 5.271, 5.594], [2.175, 5.968, 4.926], [10.921, 6.614, 2.298], [10.411, 2.216, 3.595], [4.852, 7.119, 7.652]]}}, "structure_relaxed_by_dft": {"cubic_cell_side_angstrom": 10.875, "positions_angstrom": {"O": [[6.016, 0.892, 1.468], [4.489, 5.587, 8.71], [5.474, 8.3, 8.588], [7.838, 9.668, 1.808], [0.044, 3.137, 9.906], [1.085, 5.35, 6.207], [9.564, 9.991, 6.576], [7.598, 2.529, 6.944], [6.182, 4.265, 5.467], [3.092, 7.634, 7.444], [4.802, 2.685, 7.458], [0.662, 9.9, 3.982], [1.044, 10.063, 1.28], [9.784, 3.559, 2.604], [6.443, 6.211, 6.757], [3.579, 7.138, 0.875], [1.791, 2.376, 8.125], [9.057, 9.091, 3.984], [2.504, 8.834, 10.074], [4.004, 5.442, 5.762], [1.259, 6.248, 9.01], [10.149, 1.327, 7.404], [7.289, 7.495, 4.511], [1.932, 7.774, 5.079], [2.489, 4.09, 9.958], [6.325, 5.413, 3.122], [0.679, 5.322, 1.077], [8.732, 10.241, 9.22], [7.69, 7.578, 10.3], [3.386, 10.063, 4.879], [5.207, 8.215, 5.809], [9.622, 5.603, 10.015], [3.957, 4.473, 1.348], [3.323, 0.925, 9.778], [6.191, 7.792, 2.058], [7.763, 8.391, 7.628], [7.014, 2.75, 3.125], [5.809, 9.454, 10.76], [9.196, 4.817, 7.147], [4.299, 6.734, 3.655], [7.121, 10.448, 6.021], [5.766, 10.518, 3.681], [9.894, 8.222, 1.752], [2.296, 4.805, 3.466], [7.834, 4.365, 0.882], [2.603, 3.088, 5.715], [5.779, 5.705, 0.177], [0.538, 0.423, 9.704], [1.906, 2.51, 0.92], [3.946, 9.618, 1.914], [9.008, 1.347, 4.712], [1.213, 9.492, 7.324], [9.69, 7.143, 6.037], [7.174, 4.713, 8.867], [10.735, 8.563, 9.141], [1.311, 0.641, 5.776], [1.483, 7.66, 2.232], [0.112, 6.07, 3.97], [4.451, 3.37, 3.705], [8.575, 4.877, 4.596], [6.395, 0.225, 8.967], [5.145, 1.482, 5.172], [1.287, 2.228, 3.438], [4.472, 10.853, 7.237], [8.808, 6.224, 2.283], [5.154, 2.846, 9.943], [3.721, 1.489, 2.458], [9.91, 0.831, 2.358], [10.627, 3.264, 5.323]], "Ta": [[4.855, 1.204, 8.711], [7.073, 9.135, 9.31], [5.135, 10.128, 5.603], [8.065, 7.963, 2.695], [2.503, 8.812, 1.122], [7.749, 5.632, 10.362], [5.447, 1.621, 3.209], [8.026, 4.309, 2.825], [2.703, 3.146, 2.565], [1.628, 1.945, 9.997], [10.419, 10.29, 8.425], [5.9, 9.92, 1.654], [4.343, 4.458, 10.202], [10.464, 9.959, 2.519], [8.489, 8.486, 5.916], [4.462, 3.307, 5.712], [1.005, 2.266, 6.426], [0.513, 4.92, 10.156], [4.821, 6.218, 1.878], [1.675, 8.041, 8.61], [8.488, 0.974, 6.383], [5.749, 6.173, 4.887]], "Ti": [[7.485, 4.429, 7.045], [1.76, 9.558, 5.419], [10.167, 5.265, 5.605], [2.187, 5.97, 4.931], [0.008, 6.567, 2.289], [10.366, 2.208, 3.57], [4.813, 7.032, 7.585]]}}, "run_times": ["melt and quench on the learned potential PET-MAD-S 1.6 (with VASP's single points, to correct its pressure), 6 runs (98 to 101 atoms): 7,292 to 8,422 s each on 4 vCPUs (AMD EPYC, Intel Xeon).", "r²SCAN+rVV10 relaxation in VASP, 6 runs (98 to 101 atoms): 774 to 6,377 s each on 16 vCPUs (AMD EPYC).", "r²SCAN response to a field in VASP, 4 runs (98 to 101 atoms): 1,862 to 3,033 s each on 16 vCPUs (AMD EPYC).", "r²SCAN+rVV10 force constants in VASP, 4 runs (98 to 101 atoms): 597 to 1,219 s each on 16 vCPUs (AMD EPYC, Intel Xeon).", "r²SCAN+rVV10 elastic constants in VASP, 6 runs (98 to 101 atoms): 972 to 1,801 s each on 16 vCPUs (AMD EPYC, Intel Xeon).", "HSE06 levels in VASP, 4 runs (98 to 101 atoms): 188 to 544 s each on 16 vCPUs (AMD EPYC, Intel Xeon).", "r²SCAN optical spectrum in VASP, 4 runs (98 to 101 atoms): 633 to 989 s each on 16 vCPUs (AMD EPYC, Intel Xeon)."]}